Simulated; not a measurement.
{"formula": "RbAgInBr6", "space_group": "C2", "property": "a calculation that gave no result", "of": {"calculation": "a fit to the energies of spin orders", "settings": {"transition": "Néel"}}, "method": {"name": "a fit to the energies of spin orders, for the crystal as relaxed in r²SCAN+rVV10", "program": "The DFT code for the ground state"}, "notes": ["The remaining notes are on the crystal's structure and ground state.", "Without a U, the gap in r²SCAN+rVV10 of a compound with moments on an open d shell can be several times too narrow.", "r²SCAN+rVV10 can choose the wrong magnetic order, or give one to a crystal that really has none."], "structure": {"cell": {"a": 7.386, "b": 11.574, "c": 7.33, "beta": 95.08}, "sites": [["Rb", "2a", 0, 0, 0], ["Ag", "2b", 0, 0.3129, 0.5], ["In", "2b", 0, 0.6592, 0.5], ["Br", "4c", 0.119, 0.4786, 0.7194], ["Br", "4c", 0.1766, 0.7947, 0.737], ["Br", "4c", 0.1965, 0.1586, 0.6896]], "relaxed_in": "r²SCAN+rVV10", "starting_structure": "a calculated one from the Alexandria database"}, "ground_state": {"method": "r²SCAN+rVV10", "program": "dft", "energy_above_hull_meV_per_atom": 62, "magnetic_order": "antiferromagnetic"}, "notes_on_the_results": {"notes": ["The script that sets up and analyses its runs stopped with an error, which tells nothing about the crystal or the program."]}, "run_times": {"this_calculation": ["r²SCAN+rVV10 single point, 12 runs (spin-polarised): from 11 s (18 atoms, 30 k-points) to 56 s (36 atoms, 18 k-points) on 16 vCPUs (Intel Xeon), summing to 5.3 min.", "UppASD, classical Heisenberg Monte Carlo temperature scan with the model's ground state, unfinished (2 spins and 4 couplings per cell, supercells of some thousands of spins): 90 s on 16 vCPUs (AMD EPYC).", "Together these used 1.8 vCPU-hours."]}}